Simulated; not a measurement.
{"formula": "Y2NbPt3Si4", "space_group": "P-4m2", "property": "relaxed structure and formation energy", "method": {"name": "r²SCAN", "program": "dft", "known_error": "On alloys and other crystals with few anions or none in our tests, it missed measured formation enthalpies by 0.05 eV per atom and volumes by 1.5% on average. Its competing phases and elements may have used any of our builds. Put on one zero, their energies agreed within 0.13 meV per atom in nine of ten, but about one magnetic run in fifty ended in another state."}, "notes": ["A learned potential took the relaxation's first steps, and DFT finished it. No distortion of lower symmetry was looked for, except any that an order of spins or orbitals brings, so the crystal may be unstable against one.", "The values with spin–orbit coupling rest on a further run, with no atom moved and the spins started along c. All the others leave it out.", "The hull is built from a list of measured and predicted phases of these elements, in the same method. Most of those were relaxed by a learned potential and then loosely by DFT, which in a few left the potential's cell as it was.", "In our tests the cohesive energies of 22 transition metals missed by 0.4 eV per atom on average, and a compound carries its elements' errors in proportion.", "The states at the Fermi level are averaged over about 0.1 eV.", "A label such as Pt1 counts that element's sites, in the structure's order.", "Our list of phases has no other structure of this formula, so none was compared."], "caution": "Some of these results are doubtful; see the notes after them.", "values": {"formation_energy_eV_per_atom": -1.039, "energy_above_hull_meV_per_atom": 65, "cohesive_energy_eV_per_atom": 6.08, "band_gap_eV": 0.0, "states_at_fermi_level_per_eV_per_atom": 0.33, "unenhanced_sommerfeld_coefficient_mJ_per_K2_per_mol_of_atoms": 0.79, "density_g_per_cm3": 9.08, "volume_Å3_per_atom": 17.7, "magnetic_order": "antiferromagnetic", "kind_of_order_is_decided_in_this_method": false, "net_moment_μB_per_formula_unit": 0.0, "formation_energy_with_spin_orbit_eV_per_atom": -1.035, "band_gap_with_spin_orbit_eV": 0.0, "states_at_fermi_level_with_spin_orbit_per_eV_per_atom": 0.39, "dimensions_of_bonding": 3, "is_polar": false, "nearest_neighbours_Å": {"Pt–Si": 2.41, "Nb–Si": 2.56, "Y–Si": 3.17}, "neighbours": {"Y": "8 Si (4 at 3.17 and 4 at 3.21 Å), 6 Pt (4 at 3.18 and 2 at 3.39 Å) and 2 Nb at 3.39 Å", "Nb": "4 Si at 2.56 Å, 4 Pt at 2.94 Å and 4 Y at 3.39 Å", "Pt1": "4 Si at 2.56 Å, 4 Nb at 2.94 Å and 4 Y at 3.39 Å", "Pt2": "5 Si (1 at 2.41 and 4 at 2.42 Å) and 4 Y at 3.18 Å", "Si1 and Si2": "4 Pt at 2.42 Å, 4 Si at 2.94 Å and 4 Y at 3.21 Å", "Si3": "3 Pt (1 at 2.41 and 2 at 2.56 Å), 2 Nb at 2.56 Å and 4 Y at 3.17 Å"}, "shortest_distances_of_other_pairs_Å": {"Pt–Pt": 3.84}, "lowest_mixture_of_other_formulas": [{"formula": "YPt2Si2", "space_group": "P4/nmm", "share_of_atoms": 0.6, "formation_energy_eV_per_atom": -1.167, "structure_is_from": "the Materials Project"}, {"formula": "Nb5Si3", "space_group": "I4/mcm", "share_of_atoms": 0.16, "formation_energy_eV_per_atom": -0.738, "structure_is_from": "the Materials Project"}, {"formula": "Y2PtSi3", "space_group": "P6/mmm", "share_of_atoms": 0.12, "formation_energy_eV_per_atom": -1.089, "structure_is_by_analogy": true}, {"formula": "YPtSi", "space_group": "Pmmn", "share_of_atoms": 0.12, "formation_energy_eV_per_atom": -1.292, "structure_is_by_analogy": true}], "energy_above_that_mixture_meV_per_atom": 65}, "structure": {"cell": {"a": 4.151, "c": 10.276}, "sites": [["Y", "2g", 0, 0.5, 0.2611], ["Nb", "1a", 0, 0, 0], ["Pt", "1b", 0.5, 0.5, 0], ["Pt", "2g", 0, 0.5, 0.6202], ["Si", "1c", 0.5, 0.5, 0.5], ["Si", "1d", 0, 0, 0.5], ["Si", "2g", 0, 0.5, 0.8546]], "relaxed_in": "r²SCAN", "before_relaxation": {"source": "a calculated one from the Alexandria database", "space_group": "P-4m2", "cell": {"a": 4.173, "c": 10.303}, "sites": [["Y", "2g", 0, 0.5, 0.2606], ["Nb", "1a", 0, 0, 0], ["Pt", "1b", 0.5, 0.5, 0], ["Pt", "2g", 0, 0.5, 0.6207], ["Si", "1c", 0.5, 0.5, 0.5], ["Si", "1d", 0, 0, 0.5], ["Si", "2g", 0, 0.5, 0.8548]]}}, "notes_on_the_results": {"notes": ["The formation energy is relative to hcp Y (ferromagnetic in r²SCAN, unlike the real metal; the moments lower that metal by about 40 meV per Y atom), bcc Nb, fcc Pt and diamond Si.", "The magnetic order is undecided, since the lowest states are too close to rank with confidence. Only some starts reach its moments, and DFT often gives such a metal moments that the real one lacks, so this one's may not be real."]}, "run_times": {"relaxation_and_ground_state": ["The learned potential PET-MAD, first guess at the structure, which DFT may not use (10 atoms): 15 s on 4 vCPUs (AMD EPYC).", "r²SCAN single point, 9 runs (10 atoms): from 9 s (196 k-points, light settings) to 40 s (486 k-points, spin-polarised) on 4 vCPUs (AMD EPYC), summing to 3.0 min.", "r²SCAN single point, 7 runs (spin-polarised): from 15 s (10 atoms, 576 k-points) to 53 s (20 atoms, 128 k-points, light settings) on 16 vCPUs (AMD EPYC), summing to 3.6 min.", "r²SCAN relaxation (10 atoms, 256 k-points, spin-polarised, 5 steps): 19 s on 16 vCPUs (AMD EPYC).", "r²SCAN single point with band energies (20 atoms, 288 k-points, bands at 77 k-points, spin-polarised): 57 s on 16 vCPUs (AMD EPYC).", "r²SCAN single point with density of states (20 atoms, 50 k-points, 400-point k-mesh for the density of states, spin-polarised): 23 s on 16 vCPUs (AMD EPYC).", "r²SCAN+SOC single point with density of states (20 atoms, 50 k-points, 400-point k-mesh for the density of states): 83 s on 16 vCPUs (AMD EPYC).", "Together these used 2.0 vCPU-hours."]}}